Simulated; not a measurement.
{"material": "amorphous Al₁O₀.₆N₀.₆ on Si₃Ge", "family": "amorphous insulators on silicon, germanium and other cubic channels", "design": {"channel": "Si3Ge", "host": "Al", "guest": "Al", "share": 0.5, "nitrogen": 0.5}, "what": "one periodic stack of amorphous Al₁O₀.₆N₀.₆ and Si₃Ge(001), with two interfaces", "formula": "Al71Ge24N49O49Si64", "method": "A stack is periodic, with two abrupt interfaces on Si₃Ge(001), and has no native oxide, interlayer, hydrogen or fixed charge. The insulator has just enough extra anions to take the electrons of the faces' cut bonds. The channel is an unstrained, ordered cell of eight atoms, and not a random alloy. The insulator was melted and quenched between the faces by the learned potential PET-MAD, with every mass set to 25 u, under restraints that keep the channel whole, its back bonds free of anions, the anions apart and the film unpolarised. Then r²SCAN relaxed it for up to about eight steps at one k-point, with the channel's inner planes held, and lined up the two sides by the potentials at their atoms. The insulator's edges are medians over 6 cells of the glass alone, which PET-MAD quenched and r²SCAN relaxed. They are from PBE0 with 1/ε∞ of exact exchange, in one snapshot of PET-MAD's zero-point and 300 K vibrations. The channel's edges are HSE06's at r²SCAN's lattice, with the valence edge raised as spin–orbit coupling raises r²SCAN's. The code is our DFT code, but for the channel's lattice and spin–orbit shift and the glass's ε∞, which are VASP's.", "check_against_measurements": {"summary": "This method failed its check, against internal photoemission from one group on 12 channels and photoemission from seven groups on silicon. Between channels, a change in the insulator's conduction edge over the channel's valence edge was 0.68 eV off (root mean square), where 0.5 was allowed and predicting no change gives 0.70. A change of insulator was 0.69 eV off for electrons, against 0.64, and 0.87 for holes, against 0.92. Without silica, both were about twice as far off as predicting no change. Against internal photoemission, the conduction edges of insulators other than silica lay 0.5 eV too low on silicon, on average, and 0.5 eV too high on germanium. Barriers for holes were 0.7 eV too high on average, and Al₂O₃'s and HfO₂'s on silicon 0.9 to 2.3 eV too high. Nine of the alloy channels weren't compared, SiGe among them. The channel's gap, which the barrier for electrons subtracts, is unchecked, as are the density, the permittivity and the bonds.", "properties": {}}, "caveats": ["The potential feels no long-range field, and it sets where the ions near the interface end up, and so the interface's dipole. Melting eight pairs again in r²SCAN moved their mean barriers by up to 0.7 eV, and the standard errors leave that out.", "A stack has a gap if r²SCAN gives it over 0.3 eV at its one k-point. The others are averaged in, and the mean is unsound if they are the majority.", "By our own rule, a cell is partly crystallised if its cations' strongest Bragg peak is over half a perfect crystal's. Glassy ones have 0.15 to 0.4 of it, and some lie between.", "The hybrid's gaps of these glasses can miss those of real films by about 2 eV either way. Silica's is 9.9 eV against a measured 8.9 (Afanas'ev and Stesmans, 2000)."], "against_photoemission": "This very pair wasn't compared. In the check's Al₂O₃ on Si, the insulator's conduction edge over the channel's valence edge is 1.37 eV below the median of 4 series of measurements (whose values span 0.6 eV), and the barrier for holes is 1.87 eV above the median of 6 series of measurements (whose values span 1.0 eV). In the check's AlN on Si, the insulator's conduction edge over the channel's valence edge is 1.70 eV below one group's measured value, and the barrier for holes is 0.53 eV below what follows from that group's gap of the insulator. Nitrogen moves the valence edge, and this design may miss by another amount.", "this_stack": {"electron_barrier_ev": null, "hole_barrier_ev": null, "r2scan_gap_at_one_k_point_ev": 0.269}, "mean_of_all_stacks": {"electron_barrier_ev": null, "hole_barrier_ev": null, "percent_with_a_gap": 60.0}, "partly_crystallised": false, "strongest_bragg_peak_of_the_cations": 0.208, "mean_atom_of_the_channel_faces": {"bonds_to_insulator_anions": 1.938, "bonds_to_insulator_cations": 0.312, "bonds_along_the_face": 0.0, "share_with_under_four_bonds": 0.062}, "largest_force_left_ev_angstrom": 0.082, "quench_ps": 13.8, "structure_from_learned_potential": {"lattice_angstrom": [[10.99, 0.0, 0.0], [0.0, 10.99, 0.0], [0.0, 0.0, 32.116]], "sites_fractional": [["Si", 0.0106, 0.0271, 0.4382], ["Si", 0.2377, 0.2001, 0.433], ["Si", 0.9607, 0.5174, 0.4327], ["Si", 0.2504, 0.7251, 0.4229], ["Si", 0.4534, 0.9583, 0.429], ["Si", 0.7584, 0.282, 0.4333], ["Si", 0.503, 0.5055, 0.4246], ["Si", 0.7027, 0.7239, 0.4296], ["Ge", 0.1173, 0.3735, 0.3959], ["Si", 0.371, 0.1143, 0.3846], ["Ge", 0.1014, 0.8626, 0.3898], ["Si", 0.3743, 0.6125, 0.3792], ["Ge", 0.6195, 0.367, 0.3848], ["Si", 0.8761, 0.133, 0.3901], ["Ge", 0.6116, 0.873, 0.3863], ["Si", 0.8567, 0.6319, 0.3836], ["Si", 0.9989, 0.2531, 0.345], ["Ge", 0.2393, 0.9866, 0.3436], ["Si", 0.9916, 0.7448, 0.3418], ["Ge", 0.2389, 0.4871, 0.343], ["Si", 0.4962, 0.2409, 0.3427], ["Ge", 0.7501, 0.0037, 0.3455], ["Si", 0.4959, 0.7468, 0.3405], ["Ge", 0.7441, 0.4962, 0.341], ["Si", 0.1236, 0.1264, 0.2994], ["Si", 0.3764, 0.3736, 0.2994], ["Si", 0.1236, 0.6264, 0.2994], ["Si", 0.3764, 0.8736, 0.2994], ["Si", 0.6236, 0.1264, 0.2994], ["Si", 0.8764, 0.3736, 0.2994], ["Si", 0.6236, 0.6264, 0.2994], ["Si", 0.8764, 0.8736, 0.2994], ["Si", 0.9986, 0.0014, 0.2576], ["Si", 0.2514, 0.2486, 0.2576], ["Si", 0.9986, 0.5014, 0.2576], ["Si", 0.2514, 0.7486, 0.2576], ["Si", 0.4986, 0.0014, 0.2576], ["Si", 0.7514, 0.2486, 0.2576], ["Si", 0.4986, 0.5014, 0.2576], ["Si", 0.7514, 0.7486, 0.2576], ["Ge", 0.1236, 0.3736, 0.2148], ["Si", 0.3764, 0.1264, 0.2148], ["Ge", 0.1236, 0.8736, 0.2148], ["Si", 0.3764, 0.6264, 0.2148], ["Ge", 0.6236, 0.3736, 0.2148], ["Si", 0.8764, 0.1264, 0.2148], ["Ge", 0.6236, 0.8736, 0.2148], ["Si", 0.8764, 0.6264, 0.2148], ["Si", 0.9986, 0.2486, 0.1711], ["Ge", 0.2514, 0.0014, 0.1711], ["Si", 0.9986, 0.7486, 0.1711], ["Ge", 0.2514, 0.5014, 0.1711], ["Si", 0.4986, 0.2486, 0.1711], ["Ge", 0.7514, 0.0014, 0.1711], ["Si", 0.4986, 0.7486, 0.1711], ["Ge", 0.7514, 0.5014, 0.1711], ["Si", 0.1236, 0.1264, 0.1283], ["Si", 0.3764, 0.3736, 0.1283], ["Si", 0.1236, 0.6264, 0.1283], ["Si", 0.3764, 0.8736, 0.1283], ["Si", 0.6236, 0.1264, 0.1283], ["Si", 0.8764, 0.3736, 0.1283], ["Si", 0.6236, 0.6264, 0.1283], ["Si", 0.8764, 0.8736, 0.1283], ["Si", 0.9969, 0.0049, 0.0876], ["Si", 0.2599, 0.2499, 0.0824], ["Si", 0.9956, 0.503, 0.0856], ["Si", 0.2571, 0.7493, 0.0846], ["Si", 0.4989, 0.005, 0.0842], ["Si", 0.7477, 0.2573, 0.0849], ["Si", 0.493, 0.5071, 0.0847], ["Si", 0.7637, 0.7393, 0.0885], ["Ge", 0.1277, 0.3877, 0.0429], ["Si", 0.3923, 0.1335, 0.0347], ["Ge", 0.1249, 0.8807, 0.047], ["Si", 0.3859, 0.6376, 0.0366], ["Ge", 0.6264, 0.3935, 0.0421], ["Si", 0.8884, 0.145, 0.0443], ["Ge", 0.6426, 0.8722, 0.05], ["Si", 0.8819, 0.6295, 0.0397], ["Si", 0.0249, 0.2489, 0.9988], ["Ge", 0.221, 0.0215, 0.9978], ["Si", 0.0092, 0.7629, 0.0002], ["Ge", 0.2122, 0.5483, 0.9949], ["Si", 0.5325, 0.2718, 0.9916], ["Ge", 0.8118, 0.9677, 0.0136], ["Si", 0.5436, 0.7568, 0.9989], ["Ge", 0.725, 0.5439, 0.9913], ["O", 0.5397, 0.5861, 0.6862], ["O", 0.9502, 0.7627, 0.7457], ["O", 0.3549, 0.1861, 0.8131], ["Al", 0.9608, 0.2966, 0.4888], ["Al", 0.3869, 0.2381, 0.7565], ["O", 0.5468, 0.4849, 0.5991], ["O", 0.2648, 0.7777, 0.6004], ["Al", 0.6135, 0.1745, 0.7402], ["O", 0.1682, 0.8869, 0.7182], ["Al", 0.797, 0.8649, 0.6684], ["Al", 0.913, 0.3281, 0.5718], ["Al", 0.4094, 0.1342, 0.8714], ["Al", 0.7546, 0.0887, 0.8624], ["N", 0.725, 0.1715, 0.6968], ["Al", 0.8258, 0.5097, 0.5028], ["Al", 0.5834, 0.6042, 0.6356], ["O", 0.418, 0.7341, 0.8363], ["O", 0.8028, 0.7104, 0.6882], ["Al", 0.6122, 0.1127, 0.922], ["N", 0.4748, 0.9521, 0.4822], ["N", 0.8746, 0.4904, 0.5567], ["Al", 0.4168, 0.8034, 0.5802], ["N", 0.2321, 0.9366, 0.9468], ["N", 0.9321, 0.0245, 0.7566], ["Al", 0.5832, 0.8282, 0.5072], ["O", 0.2865, 0.3703, 0.7443], ["N", 0.0542, 0.5402, 0.883], ["N", 0.074, 0.3359, 0.5948], ["N", 0.5491, 0.3015, 0.7716], ["N", 0.6515, 0.2254, 0.9613], ["Al", 0.8783, 0.6033, 0.6545], ["N", 0.8255, 0.2298, 0.8926], ["N", 0.8465, 0.2308, 0.5278], ["O", 0.9296, 0.3988, 0.8241], ["Al", 0.0442, 0.0455, 0.6429], ["Al", 0.6335, 0.4519, 0.7732], ["Al", 0.1515, 0.9731, 0.8959], ["Al", 0.0351, 0.6739, 0.7807], ["Al", 0.4926, 0.8432, 0.6708], ["N", 0.9363, 0.9576, 0.6766], ["N", 0.1446, 0.8051, 0.8775], ["Al", 0.2266, 0.5151, 0.7705], ["Al", 0.825, 0.5238, 0.8144], ["N", 0.3663, 0.9818, 0.5681], ["Al", 0.817, 0.3052, 0.8427], ["O", 0.0659, 0.9543, 0.5948], ["O", 0.3036, 0.579, 0.7201], ["O", 0.257, 0.0592, 0.8661], ["Al", 0.8963, 0.0688, 0.5102], ["Al", 0.2717, 0.8197, 0.7515], ["O", 0.7927, 0.8567, 0.6125], ["O", 0.2958, 0.5231, 0.6306], ["O", 0.4354, 0.9885, 0.6518], ["N", 0.0126, 0.6546, 0.6254], ["Al", 0.8871, 0.7837, 0.4898], ["Al", 0.2592, 0.7833, 0.8322], ["Al", 0.3979, 0.415, 0.5946], ["N", 0.6932, 0.4164, 0.8286], ["O", 0.6793, 0.4332, 0.5233], ["N", 0.7877, 0.5203, 0.7564], ["O", 0.3102, 0.2271, 0.4756], ["N", 0.9578, 0.7578, 0.5408], ["Al", 0.2185, 0.2672, 0.8477], ["Al", 0.1791, 0.6373, 0.6091], ["O", 0.7812, 0.9396, 0.8365], ["O", 0.6063, 0.9444, 0.5484], ["O", 0.9977, 0.0283, 0.9053], ["N", 0.8637, 0.4012, 0.4548], ["O", 0.7751, 0.3276, 0.6061], ["O", 0.4312, 0.3476, 0.9668], ["O", 0.669, 0.0917, 0.6207], ["N", 0.9584, 0.6197, 0.4748], ["Al", 0.2057, 0.258, 0.6277], ["Al", 0.3645, 0.4039, 0.9219], ["N", 0.2406, 0.1339, 0.7425], ["N", 0.2479, 0.671, 0.4737], ["Al", 0.4817, 0.0497, 0.5293], ["O", 0.3747, 0.7648, 0.9176], ["O", 0.74, 0.5808, 0.6225], ["N", 0.4448, 0.4619, 0.4697], ["O", 0.5091, 0.7526, 0.6233], ["Al", 0.9332, 0.8667, 0.5816], ["Al", 0.9706, 0.1684, 0.7857], ["N", 0.1619, 0.3444, 0.6761], ["Al", 0.5946, 0.8837, 0.7434], ["N", 0.9316, 0.939, 0.4732], ["O", 0.5316, 0.2096, 0.5194], ["Al", 0.5636, 0.6951, 0.8115], ["Al", 0.8719, 0.915, 0.9242], ["O", 0.8532, 0.9957, 0.5568], ["Al", 0.3977, 0.9153, 0.9385], ["N", 0.7643, 0.4914, 0.9385], ["Al", 0.6855, 0.2753, 0.5088], ["O", 0.1934, 0.8524, 0.5205], ["Al", 0.2724, 0.4646, 0.6832], ["N", 0.9081, 0.6718, 0.8233], ["O", 0.3436, 0.8483, 0.4343], ["Al", 0.9758, 0.6141, 0.571], ["Al", 0.2373, 0.0746, 0.7978], ["O", 0.6408, 0.0276, 0.7657], ["N", 0.4343, 0.8078, 0.7266], ["O", 0.1172, 0.142, 0.9807], ["O", 0.9871, 0.1512, 0.4713], ["Al", 0.728, 0.6483, 0.9161], ["N", 0.638, 0.6779, 0.9672], ["O", 0.3449, 0.2806, 0.8858], ["Al", 0.9809, 0.1934, 0.9101], ["Al", 0.1097, 0.6948, 0.5109], ["Al", 0.3336, 0.8241, 0.4931], ["N", 0.9811, 0.2677, 0.7384], ["N", 0.6778, 0.7733, 0.7765], ["O", 0.5197, 0.5736, 0.7749], ["Al", 0.151, 0.2704, 0.7284], ["Al", 0.3691, 0.5729, 0.506], ["N", 0.8572, 0.764, 0.9], ["N", 0.3343, 0.433, 0.5415], ["N", 0.9431, 0.1884, 0.6506], ["Al", 0.455, 0.6359, 0.7274], ["Al", 0.4712, 0.6689, 0.886], ["Al", 0.7807, 0.7786, 0.8458], ["Al", 0.7135, 0.4649, 0.5816], ["O", 0.6082, 0.6103, 0.4316], ["Al", 0.1607, 0.424, 0.5493], ["N", 0.7204, 0.7643, 0.4811], ["Al", 0.791, 0.0134, 0.7872], ["O", 0.2148, 0.414, 0.8215], ["N", 0.6411, 0.9075, 0.6873], ["O", 0.1592, 0.073, 0.4356], ["N", 0.5849, 0.1577, 0.8637], ["O", 0.0993, 0.2847, 0.8874], ["N", 0.9127, 0.8781, 0.9792], ["N", 0.1207, 0.6818, 0.971], ["N", 0.2111, 0.092, 0.6464], ["Al", 0.2065, 0.9091, 0.5719], ["Al", 0.4063, 0.3286, 0.5019], ["Al", 0.7749, 0.2067, 0.6426], ["O", 0.0857, 0.3692, 0.5059], ["Al", 0.0086, 0.3476, 0.6523], ["O", 0.2189, 0.4516, 0.9464], ["Al", 0.7181, 0.978, 0.5858], ["O", 0.4839, 0.8806, 0.9807], ["Al", 0.9322, 0.4331, 0.7376], ["Al", 0.0684, 0.4726, 0.8312], ["N", 0.4687, 0.1404, 0.7107], ["Al", 0.0095, 0.9038, 0.7252], ["Al", 0.2109, 0.7659, 0.9307], ["N", 0.638, 0.6862, 0.8652], ["Al", 0.357, 0.0881, 0.6138], ["O", 0.7375, 0.0067, 0.9143], ["Al", 0.8951, 0.1273, 0.7069], ["Al", 0.5876, 0.2852, 0.8275], ["O", 0.9213, 0.4616, 0.6801], ["O", 0.1102, 0.169, 0.8148], ["N", 0.8153, 0.1656, 0.812], ["N", 0.0562, 0.5123, 0.7674], ["Al", 0.9976, 0.693, 0.8763], ["N", 0.4465, 0.7326, 0.5271], ["O", 0.2735, 0.9173, 0.798], ["N", 0.3648, 0.2567, 0.609], ["O", 0.4622, 0.0463, 0.9178], ["Al", 0.3138, 0.0733, 0.6958], ["Al", 0.7845, 0.3242, 0.9392], ["N", 0.9637, 0.3122, 0.9547], ["Al", 0.796, 0.6909, 0.7445], ["O", 0.43, 0.5243, 0.8971], ["Al", 0.5894, 0.0677, 0.6727], ["Al", 0.0752, 0.4202, 0.9203], ["N", 0.2066, 0.6918, 0.7873], ["N", 0.1393, 0.5894, 0.555]]}, "structure_after_r2scan": {"lattice_angstrom": [[10.99, 0.0, 0.0], [0.0, 10.99, 0.0], [0.0, 0.0, 32.116]], "sites_fractional": [["Si", 0.0083, 0.0287, 0.4398], ["Si", 0.2374, 0.199, 0.434], ["Si", 0.9611, 0.5162, 0.4344], ["Si", 0.2534, 0.7233, 0.4247], ["Si", 0.453, 0.9562, 0.4307], ["Si", 0.7567, 0.2818, 0.4348], ["Si", 0.5024, 0.505, 0.4264], ["Si", 0.7026, 0.7215, 0.4312], ["Ge", 0.1178, 0.3722, 0.3974], ["Si", 0.3723, 0.1139, 0.3859], ["Ge", 0.1066, 0.8598, 0.3887], ["Si", 0.374, 0.6113, 0.3792], ["Ge", 0.6199, 0.367, 0.3846], ["Si", 0.8724, 0.1327, 0.3893], ["Ge", 0.612, 0.8718, 0.3878], ["Si", 0.8576, 0.6308, 0.385], ["Si", 0.9986, 0.2519, 0.3458], ["Ge", 0.2416, 0.9882, 0.3439], ["Si", 0.9901, 0.7438, 0.3421], ["Ge", 0.2382, 0.4863, 0.3432], ["Si", 0.4953, 0.2404, 0.3429], ["Ge", 0.7488, 0.0024, 0.3454], ["Si", 0.4961, 0.7472, 0.3416], ["Ge", 0.7447, 0.4975, 0.3417], ["Si", 0.1236, 0.1264, 0.2994], ["Si", 0.3764, 0.3736, 0.2994], ["Si", 0.1236, 0.6264, 0.2994], ["Si", 0.3764, 0.8736, 0.2994], ["Si", 0.6236, 0.1264, 0.2994], ["Si", 0.8764, 0.3736, 0.2994], ["Si", 0.6236, 0.6264, 0.2994], ["Si", 0.8764, 0.8736, 0.2994], ["Si", 0.9986, 0.0014, 0.2576], ["Si", 0.2514, 0.2486, 0.2576], ["Si", 0.9986, 0.5014, 0.2576], ["Si", 0.2514, 0.7486, 0.2576], ["Si", 0.4986, 0.0014, 0.2576], ["Si", 0.7514, 0.2486, 0.2576], ["Si", 0.4986, 0.5014, 0.2576], ["Si", 0.7514, 0.7486, 0.2576], ["Ge", 0.1236, 0.3736, 0.2148], ["Si", 0.3764, 0.1264, 0.2148], ["Ge", 0.1236, 0.8736, 0.2148], ["Si", 0.3764, 0.6264, 0.2148], ["Ge", 0.6236, 0.3736, 0.2148], ["Si", 0.8764, 0.1264, 0.2148], ["Ge", 0.6236, 0.8736, 0.2148], ["Si", 0.8764, 0.6264, 0.2148], ["Si", 0.9986, 0.2486, 0.1711], ["Ge", 0.2514, 0.0014, 0.1711], ["Si", 0.9986, 0.7486, 0.1711], ["Ge", 0.2514, 0.5014, 0.1711], ["Si", 0.4986, 0.2486, 0.1711], ["Ge", 0.7514, 0.0014, 0.1711], ["Si", 0.4986, 0.7486, 0.1711], ["Ge", 0.7514, 0.5014, 0.1711], ["Si", 0.1236, 0.1264, 0.1283], ["Si", 0.3764, 0.3736, 0.1283], ["Si", 0.1236, 0.6264, 0.1283], ["Si", 0.3764, 0.8736, 0.1283], ["Si", 0.6236, 0.1264, 0.1283], ["Si", 0.8764, 0.3736, 0.1283], ["Si", 0.6236, 0.6264, 0.1283], ["Si", 0.8764, 0.8736, 0.1283], ["Si", 0.9973, 0.0036, 0.088], ["Si", 0.2614, 0.2485, 0.0825], ["Si", 0.9966, 0.5013, 0.0862], ["Si", 0.2577, 0.7476, 0.0851], ["Si", 0.4995, 0.0037, 0.0849], ["Si", 0.7484, 0.2561, 0.0854], ["Si", 0.4941, 0.5054, 0.085], ["Si", 0.7651, 0.7384, 0.0889], ["Ge", 0.1278, 0.3846, 0.0434], ["Si", 0.3948, 0.1306, 0.0348], ["Ge", 0.126, 0.8791, 0.0478], ["Si", 0.3864, 0.6357, 0.0369], ["Ge", 0.6275, 0.3906, 0.0427], ["Si", 0.8868, 0.1426, 0.0442], ["Ge", 0.6404, 0.8697, 0.051], ["Si", 0.8829, 0.6268, 0.0402], ["Si", 0.027, 0.2445, 0.9997], ["Ge", 0.2241, 0.0181, 0.9994], ["Si", 0.0102, 0.7607, 0.002], ["Ge", 0.2125, 0.545, 0.9961], ["Si", 0.5329, 0.2677, 0.9931], ["Ge", 0.8103, 0.9623, 0.0148], ["Si", 0.5438, 0.7526, 0.0002], ["Ge", 0.7275, 0.5399, 0.9931], ["O", 0.5406, 0.5793, 0.6877], ["O", 0.9506, 0.7573, 0.7476], ["O", 0.3551, 0.1819, 0.8145], ["Al", 0.9587, 0.2958, 0.4898], ["Al", 0.3874, 0.2325, 0.7574], ["O", 0.5467, 0.4797, 0.6008], ["O", 0.2629, 0.7751, 0.6019], ["Al", 0.6138, 0.1685, 0.7419], ["O", 0.1685, 0.8803, 0.7197], ["Al", 0.7974, 0.8605, 0.6696], ["Al", 0.9132, 0.3251, 0.5732], ["Al", 0.4104, 0.1295, 0.8733], ["Al", 0.7547, 0.0839, 0.8638], ["N", 0.7243, 0.1659, 0.6984], ["Al", 0.8253, 0.5081, 0.5048], ["Al", 0.5825, 0.5993, 0.637], ["O", 0.4186, 0.7292, 0.8375], ["O", 0.8046, 0.7064, 0.6896], ["Al", 0.6129, 0.1085, 0.9235], ["N", 0.474, 0.9478, 0.484], ["N", 0.8744, 0.4881, 0.5586], ["Al", 0.415, 0.8007, 0.5818], ["N", 0.2329, 0.9315, 0.9486], ["N", 0.9326, 0.0183, 0.7582], ["Al", 0.5813, 0.8241, 0.5089], ["O", 0.2869, 0.3652, 0.7459], ["N", 0.0565, 0.5357, 0.8843], ["N", 0.0734, 0.3323, 0.5964], ["N", 0.5496, 0.2961, 0.773], ["N", 0.6523, 0.2214, 0.9628], ["Al", 0.8786, 0.5976, 0.6561], ["N", 0.8257, 0.2249, 0.8939], ["N", 0.8455, 0.229, 0.5291], ["O", 0.9297, 0.3942, 0.8259], ["Al", 0.0431, 0.0419, 0.6441], ["Al", 0.6341, 0.4462, 0.7747], ["Al", 0.1527, 0.9688, 0.8974], ["Al", 0.0358, 0.6682, 0.7821], ["Al", 0.492, 0.8389, 0.6722], ["N", 0.9366, 0.9535, 0.6783], ["N", 0.1446, 0.801, 0.879], ["Al", 0.227, 0.5092, 0.772], ["Al", 0.8252, 0.5186, 0.816], ["N", 0.3633, 0.9785, 0.5696], ["Al", 0.8172, 0.2998, 0.844], ["O", 0.0628, 0.953, 0.5954], ["O", 0.3035, 0.5742, 0.7214], ["O", 0.2596, 0.0541, 0.8682], ["Al", 0.8934, 0.0683, 0.5109], ["Al", 0.2722, 0.8131, 0.7528], ["O", 0.7929, 0.8561, 0.6136], ["O", 0.2956, 0.5187, 0.6317], ["O", 0.4334, 0.9842, 0.6536], ["N", 0.0155, 0.6447, 0.6281], ["Al", 0.8864, 0.7819, 0.4913], ["Al", 0.2595, 0.7787, 0.8336], ["Al", 0.3979, 0.4099, 0.5959], ["N", 0.6926, 0.4106, 0.8302], ["O", 0.6794, 0.4306, 0.5249], ["N", 0.7877, 0.5148, 0.7583], ["O", 0.3084, 0.2226, 0.4773], ["N", 0.9569, 0.7549, 0.5425], ["Al", 0.2205, 0.2619, 0.8488], ["Al", 0.1792, 0.633, 0.6105], ["O", 0.783, 0.9344, 0.8383], ["O", 0.6023, 0.9394, 0.5507], ["O", 0.999, 0.0244, 0.9072], ["N", 0.8617, 0.4011, 0.456], ["O", 0.7753, 0.3245, 0.6079], ["O", 0.4322, 0.3449, 0.9684], ["O", 0.6672, 0.0891, 0.6224], ["N", 0.9588, 0.6175, 0.4766], ["Al", 0.2044, 0.2544, 0.6292], ["Al", 0.3655, 0.3991, 0.9233], ["N", 0.2412, 0.1298, 0.7437], ["N", 0.2478, 0.6687, 0.4749], ["Al", 0.4789, 0.0459, 0.5309], ["O", 0.376, 0.7604, 0.9188], ["O", 0.7392, 0.5776, 0.6243], ["N", 0.4434, 0.4599, 0.4711], ["O", 0.5072, 0.7477, 0.6249], ["Al", 0.9294, 0.8688, 0.5811], ["Al", 0.9712, 0.162, 0.7872], ["N", 0.1609, 0.3408, 0.6776], ["Al", 0.5952, 0.878, 0.7449], ["N", 0.9332, 0.9374, 0.4747], ["O", 0.5301, 0.2059, 0.5212], ["Al", 0.5644, 0.6906, 0.8128], ["Al", 0.8729, 0.9109, 0.9253], ["O", 0.8471, 0.9945, 0.5567], ["Al", 0.3984, 0.9115, 0.9397], ["N", 0.7669, 0.4874, 0.9402], ["Al", 0.6846, 0.2728, 0.5105], ["O", 0.1922, 0.8488, 0.5217], ["Al", 0.2687, 0.4626, 0.6841], ["N", 0.9086, 0.6666, 0.8252], ["O", 0.3428, 0.8469, 0.4354], ["Al", 0.9762, 0.6116, 0.5734], ["Al", 0.2383, 0.0696, 0.7986], ["O", 0.6416, 0.0213, 0.7676], ["N", 0.4356, 0.8016, 0.7281], ["O", 0.1218, 0.1395, 0.9832], ["O", 0.9828, 0.1511, 0.4719], ["Al", 0.7289, 0.644, 0.918], ["N", 0.6399, 0.6732, 0.9693], ["O", 0.3459, 0.2764, 0.8873], ["Al", 0.9813, 0.1898, 0.9107], ["Al", 0.1077, 0.6916, 0.5122], ["Al", 0.3328, 0.821, 0.4949], ["N", 0.9813, 0.2616, 0.7401], ["N", 0.6789, 0.7678, 0.778], ["O", 0.5206, 0.5684, 0.7764], ["Al", 0.151, 0.2659, 0.7298], ["Al", 0.3669, 0.5699, 0.5078], ["N", 0.8581, 0.7588, 0.9019], ["N", 0.3332, 0.4289, 0.5431], ["N", 0.942, 0.1839, 0.6525], ["Al", 0.4555, 0.6296, 0.7287], ["Al", 0.472, 0.664, 0.8869], ["Al", 0.7816, 0.7732, 0.8475], ["Al", 0.7137, 0.4618, 0.5833], ["O", 0.6071, 0.6088, 0.4328], ["Al", 0.1593, 0.4205, 0.5509], ["N", 0.7192, 0.7615, 0.4829], ["Al", 0.7922, 0.0076, 0.7889], ["O", 0.2154, 0.4088, 0.8228], ["N", 0.6408, 0.9026, 0.6886], ["O", 0.1551, 0.0737, 0.4367], ["N", 0.585, 0.1527, 0.8653], ["O", 0.1014, 0.2799, 0.8887], ["N", 0.9133, 0.876, 0.981], ["N", 0.1223, 0.6798, 0.9729], ["N", 0.2097, 0.0882, 0.6482], ["Al", 0.2038, 0.9058, 0.573], ["Al", 0.4042, 0.3257, 0.503], ["Al", 0.7743, 0.2037, 0.6445], ["O", 0.0838, 0.3652, 0.5076], ["Al", 0.0074, 0.3433, 0.6537], ["O", 0.22, 0.4473, 0.9479], ["Al", 0.715, 0.9759, 0.5872], ["O", 0.4858, 0.8763, 0.9815], ["Al", 0.9326, 0.4276, 0.7393], ["Al", 0.069, 0.4667, 0.8328], ["N", 0.4691, 0.1325, 0.7131], ["Al", 0.01, 0.8977, 0.7264], ["Al", 0.2122, 0.7619, 0.9319], ["N", 0.6384, 0.6826, 0.8669], ["Al", 0.3551, 0.084, 0.6153], ["O", 0.7383, 0.0029, 0.916], ["Al", 0.8952, 0.121, 0.7083], ["Al", 0.5863, 0.28, 0.8291], ["O", 0.919, 0.4556, 0.682], ["O", 0.1109, 0.1616, 0.8164], ["N", 0.8162, 0.1601, 0.8136], ["N", 0.0569, 0.5069, 0.7688], ["Al", 0.9982, 0.6875, 0.8778], ["N", 0.4445, 0.7285, 0.5288], ["O", 0.2744, 0.9123, 0.7992], ["N", 0.3642, 0.2526, 0.6114], ["O", 0.4627, 0.0434, 0.9199], ["Al", 0.3139, 0.0677, 0.6971], ["Al", 0.7853, 0.3201, 0.9405], ["N", 0.9656, 0.3072, 0.9557], ["Al", 0.7965, 0.6851, 0.7458], ["O", 0.4312, 0.5201, 0.8991], ["Al", 0.5892, 0.0636, 0.6744], ["Al", 0.0768, 0.4157, 0.9215], ["N", 0.2071, 0.6862, 0.7889], ["N", 0.1391, 0.5864, 0.5563]]}, "definitions": "The barrier for holes is the channel's valence edge less the insulator's, and that for electrons is the insulator's conduction edge less the channel's. By our own rule, the glass's valence edge passes over one filled level for every 20 anions, which in oxides usually puts it 0.2 to 0.7 eV under the highest, and with nitrogen can put it further. Its conduction edge passes over up to as many empty levels that are spread over fewer than ten atoms.", "notes_on_the_results": {"why_null": "On silicon, melts by this potential put the conduction edges of Al₂O₃, AlN and ZrO₂ 0.9 to 1.7 eV below those from internal photoemission. Si₃Ge wasn't compared, but its faces are mostly silicon, so its barriers are left null too where the cations are mostly Al or mostly Zr."}, "run_times": ["r²SCAN and HSE06 on the channel's crystal in our DFT code (8 atoms): 120 s on 16 vCPUs (Intel Xeon).", "melt, quench and vibrations of the glass with PET-MAD, 6 runs (132 atoms): 2,852 to 2,933 s each on 4 vCPUs (AMD EPYC).", "r²SCAN relaxation of the glass in our DFT code, 6 runs (132 atoms): 133 to 817 s each on 16 vCPUs (AMD EPYC, Intel Xeon).", "levels of the glass in our DFT code, once with HSE06 and twice with dielectric-dependent PBE0, 6 runs (132 atoms): 118 to 254 s each on 16 vCPUs (AMD EPYC, Intel Xeon).", "melt and quench of the insulator on the channel with PET-MAD, 10 runs (257 atoms): 1,150 to 2,511 s each on 16 vCPUs (AMD EPYC).", "r²SCAN relaxation of the stack in our DFT code, 10 runs (257 atoms): 114 to 395 s each on 16 vCPUs (AMD EPYC, Intel Xeon)."]}